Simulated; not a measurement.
{"formula": "BaLa2NiO5", "space_group": "Immm", "property": "infrared spectrum", "method": {"name": "r²SCAN+U (U = 2.4 eV on Ni), from the harmonic vibrations at Γ and the Born charges, with those charges from Berry phases, and with the electronic permittivity in HSE06", "program": "dft", "known_error": "In our tests of r²SCAN on 200 measured infrared and Raman lines of 41 crystals, half of the frequencies were within 1.6% and nine in ten within 7%, soft ones worst, but no intensity was compared with a measurement; none of those tests was on a magnet."}, "notes": ["In our tests HSE06's electronic permittivity was 5% below the measured one in MnO, and 7 to 25% below PBEsol+U's in four oxides.", "By symmetry, the optical modes are 3Ag + B1g + 2B2g + 3B3g, seen in Raman spectra alone; 5B1u + 5B2u + 4B3u, seen in infrared spectra alone; and Au, seen in neither.", "Only a few kinds of bond are examined in naming a mode's motion, so it may also stretch others.", "The magnetic order has less symmetry than the atoms, and the modes are averaged over its domains, so any splitting that it causes is left out.", "The lines are at their harmonic, transverse frequencies, and a negative one is imaginary. Stability away from Γ wasn't calculated. Intensities are areas, averaged over directions and for a mole of the formula as it's written. A relative one has the largest as 100, and is null where symmetry forbids the line. Brackets give the direction of the field that is absorbed. Only the main shares of the kinetic energy are given.", "The remaining notes are on the crystal's structure and ground state.", "In our tests on oxides of divalent Mn or Ni, the gap in r²SCAN with a U was mostly too narrow, by up to 1.8 eV.", "r²SCAN+U can choose the wrong magnetic order, or give one to a crystal that really has none."], "caution": "Some of these results are doubtful; see the notes after them.", "values": {"infrared_active_lines": 14, "strongest_line_cm-1": 252, "its_intensity_km_per_mol": 1585, "total_intensity_km_per_mol": 7266, "highest_polar_longitudinal_frequency_cm-1": 681, "lines": [{"frequency_cm-1": -14, "symmetry": "B3u (∥ a)", "relative_intensity": 6, "raman_active": false, "kinetic_energy": "Ba 75%, La 17%"}, {"frequency_cm-1": 69, "symmetry": "B2u (∥ b)", "relative_intensity": 12, "raman_active": false, "kinetic_energy": "Ba 62%, La 19%, O 17%"}, {"frequency_cm-1": 97, "symmetry": "B2u (∥ b)", "relative_intensity": 8, "raman_active": false, "kinetic_energy": "Ni 64%, O 19%"}, {"frequency_cm-1": 101, "symmetry": "B1u (∥ c)", "relative_intensity": 6, "raman_active": false, "kinetic_energy": "Ba 71%"}, {"frequency_cm-1": 123, "symmetry": "B2g", "relative_intensity": null, "raman_active": true, "kinetic_energy": "La 99%"}, {"frequency_cm-1": 145, "symmetry": "B2u (∥ b)", "relative_intensity": 0, "raman_active": false, "kinetic_energy": "O 88%"}, {"frequency_cm-1": 164, "symmetry": "B3g", "relative_intensity": null, "raman_active": true, "kinetic_energy": "O 96%"}, {"frequency_cm-1": 167, "symmetry": "B3u (∥ a)", "relative_intensity": 46, "raman_active": false, "kinetic_energy": "Ni 39%, La 32%, O 29%"}, {"frequency_cm-1": 171, "symmetry": "Ag", "relative_intensity": null, "raman_active": true, "kinetic_energy": "La 99%"}, {"frequency_cm-1": 190, "symmetry": "B1u (∥ c)", "relative_intensity": 37, "raman_active": false, "kinetic_energy": "Ni 72%, O 20%", "motion": "stretches Ni–O"}, {"frequency_cm-1": 209, "symmetry": "B3g", "relative_intensity": null, "raman_active": true, "kinetic_energy": "La 95%"}, {"frequency_cm-1": 235, "symmetry": "Au", "relative_intensity": null, "raman_active": false, "kinetic_energy": "O 100%"}, {"frequency_cm-1": 252, "symmetry": "B2u (∥ b)", "relative_intensity": 100, "raman_active": false, "kinetic_energy": "O 66%, Ni 18%"}, {"frequency_cm-1": 259, "symmetry": "B2g", "relative_intensity": null, "raman_active": true, "kinetic_energy": "O 99%"}, {"frequency_cm-1": 276, "symmetry": "B1u (∥ c)", "relative_intensity": 99, "raman_active": false, "kinetic_energy": "O 59%, La 34%"}, {"frequency_cm-1": 287, "symmetry": "B1g", "relative_intensity": null, "raman_active": true, "kinetic_energy": "O 100%"}, {"frequency_cm-1": 294, "symmetry": "B3u (∥ a)", "relative_intensity": 70, "raman_active": false, "kinetic_energy": "O 67%, Ni 31%"}, {"frequency_cm-1": 327, "symmetry": "B2u (∥ b)", "relative_intensity": 25, "raman_active": false, "kinetic_energy": "O 96%"}, {"frequency_cm-1": 330, "symmetry": "B3g", "relative_intensity": null, "raman_active": true, "kinetic_energy": "O 99%", "motion": "stretches Ni–O"}, {"frequency_cm-1": 379, "symmetry": "B1u (∥ c)", "relative_intensity": 29, "raman_active": false, "kinetic_energy": "O 99%"}, {"frequency_cm-1": 398, "symmetry": "Ag", "relative_intensity": null, "raman_active": true, "kinetic_energy": "O 100%"}, {"frequency_cm-1": 449, "symmetry": "Ag", "relative_intensity": null, "raman_active": true, "kinetic_energy": "O 100%", "motion": "stretches Ni–O"}, {"frequency_cm-1": 537, "symmetry": "B1u (∥ c)", "relative_intensity": 0, "raman_active": false, "kinetic_energy": "O 100%"}, {"frequency_cm-1": 647, "symmetry": "B3u (∥ a)", "relative_intensity": 20, "raman_active": false, "kinetic_energy": "O 83%, Ni 17%", "motion": "stretches Ni–O"}]}, "structure": {"cell": {"a": 3.888, "b": 6.038, "c": 11.851}, "sites": [["Ba", "2a", 0, 0, 0], ["La", "4j", 0.5, 0, 0.2979], ["Ni", "2c", 0.5, 0.5, 0], ["O", "2d", 0.5, 0, 0.5], ["O", "8l", 0, 0.2422, 0.3584]], "relaxed_in": "r²SCAN+U (U = 2.4 eV on Ni)", "starting_structure": "a calculated one from the Open Quantum Materials Database"}, "ground_state": {"method": "r²SCAN+U", "program": "dft", "energy_above_hull_meV_per_atom": 0, "magnetic_order": "antiferromagnetic"}, "notes_on_the_results": {"notes": ["The second strongest line, at 276 cm⁻¹, is 99% as strong as the strongest, so a small error could make them change places.", "The Born charges, as means over directions and each element's atoms, are 2.83 for Ba, 4.04 for La, 1.92 for Ni and −2.57 for O. A line's dipole needn't follow from the mean Born charges, since their principal values run from −3.30 to −1.56 for O.", "The lowest vibration at Γ, at 14i cm⁻¹, is too near zero to tell whether the crystal would distort."]}, "run_times": {"this_property": ["r²SCAN+U finite-difference Γ-point phonons with their ground state (18 atoms, 63 k-points, spin-polarised): 3.6 min on 16 vCPUs (AMD EPYC).", "r²SCAN+U single point with Berry-phase polarisation, 16 runs (18 atoms, 100 k-points, spin-polarised): 16 to 42 s each on 16 vCPUs (AMD EPYC), summing to 8.6 min.", "HSE06 single point (18 atoms, 3×3×3 k-mesh, spin-polarised): 31 s on 16 vCPUs (AMD EPYC).", "HSE06 DFPT permittivity and Born charges with their ground state (18 atoms, 3×3×3 k-mesh, further k-points of its own for the field's response, spin-polarised): 3.2 min on 32 vCPUs (AMD EPYC).", "Together these used 5.1 vCPU-hours."]}}